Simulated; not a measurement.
{"formula": "Zn2Sn2Sb3As", "space_group": "C2", "property": "relaxed structure and formation energy", "method": {"name": "r²SCAN+rVV10", "program": "dft", "known_error": "On compounds with a large volume per atom in our tests, it missed measured formation enthalpies by 0.06 eV per atom and volumes by 1.7% on average."}, "notes": ["A learned potential took the relaxation's first steps, and DFT finished it. No distortion of lower symmetry was looked for, except any that an order of spins or orbitals brings, so the crystal may be unstable against one.", "The values with spin–orbit coupling rest on a further run, with no atom moved. All the others leave it out.", "The hull is built from a list of measured and predicted phases of these elements, in the same method. Most of those were relaxed by a learned potential and then loosely by DFT, which in a few left the potential's cell as it was.", "A label such as Sb1 counts that element's sites, in the structure's order.", "Our list of phases has no other structure of this formula, so none was compared.", "With spin–orbit coupling a gap in r²SCAN+rVV10 is usually too narrow, so it needn't be nearer the real one than the gap without."], "caution": "Some of these results are doubtful; see the notes after them.", "values": {"formation_energy_eV_per_atom": -0.113, "energy_above_hull_meV_per_atom": 11, "cohesive_energy_eV_per_atom": 2.83, "band_gap_eV": 0.14, "gap_is_direct": true, "least_direct_gap_eV": 0.14, "density_g_per_cm3": 5.7, "volume_Å3_per_atom": 29.45, "magnetic_order": "none", "formation_energy_with_spin_orbit_eV_per_atom": -0.113, "band_gap_with_spin_orbit_eV": 0.0, "dimensions_of_bonding": 3, "is_polar": true, "nearest_neighbours_Å": {"Zn–As": 2.46, "Zn–Sb": 2.62, "Sn–As": 2.65}, "neighbours": {"Zn": "1 As at 2.46 Å and 3 Sb (1 at 2.62, 1 at 2.63 and 1 at 2.65 Å)", "Sn": "1 As at 2.65 Å and 3 Sb (1 at 2.80, 1 at 2.81 and 1 at 2.83 Å)", "Sb1": "2 Zn at 2.65 Å and 2 Sn at 2.83 Å", "Sb2": "2 Zn at 2.62 and 2.63 Å and 2 Sn at 2.80 and 2.81 Å", "As": "2 Zn at 2.46 Å and 2 Sn at 2.65 Å [AsZn₂Sn₂ tetrahedron, angles 106 to 114°]"}, "lowest_mixture_of_other_formulas": [{"formula": "ZnSnSb2", "space_group": "I-42d", "share_of_atoms": 0.75, "formation_energy_eV_per_atom": -0.083, "structure_is_from": "the Materials Project"}, {"formula": "ZnSnAs2", "space_group": "I-42d", "share_of_atoms": 0.25, "formation_energy_eV_per_atom": -0.249, "structure_is_from": "the Materials Project"}], "energy_above_that_mixture_meV_per_atom": 11}, "structure": {"cell": {"a": 13.812, "b": 6.175, "c": 6.168, "beta": 116.41}, "sites": [["Zn", "4c", 0.1188, 0, 0.8542], ["Sn", "4c", 0.1221, 0.5257, 0.3825], ["Sb", "2a", 0, 0.2393, 0], ["Sb", "4c", 0.2496, 0.2633, 0.7793], ["As", "2b", 0, 0.7845, 0.5]], "relaxed_in": "r²SCAN+rVV10", "before_relaxation": {"source": "a calculated one from the Open Quantum Materials Database", "space_group": "C2", "cell": {"a": 14.001, "b": 6.255, "c": 6.258, "beta": 116.44}, "sites": [["Zn", "4c", 0.1199, 0, 0.8562], ["Sn", "4c", 0.1212, 0.5252, 0.3825], ["Sb", "2a", 0, 0.238, 0], ["Sb", "4c", 0.2498, 0.2623, 0.7785], ["As", "2b", 0, 0.7874, 0.5]]}}, "notes_on_the_results": {"notes": ["With a gap as narrow as this crystal's, r²SCAN+rVV10 can put the wrong valley lowest, as it does in Ge.", "The formation energy is relative to hcp Zn, grey Sn, rhombohedral Sb and grey As.", "No moments survive from a start with parallel spins.", "The band gap is direct, at Γ.", "With spin–orbit coupling it has no gap, as the valence and conduction bands touch.", "In r²SCAN+rVV10, a gap as narrow as this crystal's is often half the real one, or less."]}, "run_times": {"relaxation_and_ground_state": ["r²SCAN+rVV10 single point, 6 runs (8 atoms): from 8 s (48 k-points, light settings) to 69 s (36 k-points, spin-polarised) on 4 vCPUs, summing to 3.2 min.", "r²SCAN+rVV10 relaxation (8 atoms, 144 k-points, 5 steps): 50 s on 16 vCPUs (AMD EPYC).", "r²SCAN+rVV10 single point with band energies (8 atoms, 96 k-points, bands at 141 k-points): 20 s on 16 vCPUs (AMD EPYC).", "r²SCAN+rVV10 single point with band energies, 3 runs (8 atoms, 96 k-points): from 30 s to 53 s (both of those: bands at 15 k-points) on 4 vCPUs, summing to 2.2 min.", "r²SCAN+rVV10+SOC single point with band energies, 2 runs (8 atoms, 48 k-points): 38 s (bands at 11 k-points) and 3.5 min (with a search for the band edges) on 16 vCPUs.", "Together these used 1.8 vCPU-hours."]}}